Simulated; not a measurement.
{"fragment": "SiI2N(CH3)2", "formula": "SiC2H6NI2", "face": "tetragonal MoSi₂(112)", "about": "Part of a network of reactions for the thermal atomic layer deposition of MoSi2 on itself. The slab was cut from the crystal at rev-vdW-DF2's lattice (a = 3.215, c = 7.867 Å), and is 8.3 Å thick, with its lowest 57% of atoms held and Si outermost. In rev-vdW-DF2 it had the lowest surface energy of 19 endings of 9 low-index faces that aren't polar, each in its smallest cell, at chemical potentials midway between those of the film's equilibria with its two neighbouring solids. In rev-vdW-DF2's tests of this slab with Cl, CO and an adatom, a finer k-mesh than the energies' moved an energy of adsorption by up to 0.02 eV (1.8%), a wider cell (where the site was the same) by 0.03 eV (2.3%), and more held layers by 0.09 eV (7.4%), where the percentages are of those energies' mean size. Its outer atoms shift off their symmetric places, in patterns that lie within 0.02 eV a cell of one another. The film is taken to be this form of the crystal, though it may grow in another, or be amorphous.", "method": "Plane-wave PAW DFT. rev-vdW-DF2 made the structures and vibrations, from starts that learned potentials proposed, and r²SCAN+rVV10, optB88-vdW and RPBE are single points on those structures. optB88-vdW is close kin to rev-vdW-DF2, so their agreement shows little, and RPBE has no dispersion, so it binds large fragments too weakly. A star marks what is adsorbed. Each fragment is alone in its cell on a clean face, where a film that grows is crowded and rough. Energies are electronic, with no zero-point energy unless they say so. The slab is Mo24Si60, with its lowest 48 atoms held, in a cell of 1.24 nm² by 25 Å, with a dipole correction. Its k-mesh is 2×2 shifted for structures and 3×3 for energies, which are extrapolated from a Gaussian smearing of 0.2 eV. Each energy had a search for lower electronic states. rev-vdW-DF2's also tested for a magnet, and the other methods have spin only where it found one. Free molecules and solids were relaxed in rev-vdW-DF2 too, in cells and meshes of their own, and each method has one cutoff for them and the slab. Atoms count as bonded within 1.22 times the sum of their covalent radii plus 0.1 Å, and hollows of different stacking aren't told apart. Wavenumbers are with the slab held still, so by the reduced mass the stretch of a bond to one of its atoms is too low, by up to about half where that atom is much the lighter.", "search": "The learned potential PET-MAD relaxed 112 starts, which were made by docking it at random sites. It then tried 96 changes to the lowest. Another learned potential relaxed 144 more starts. DFT relaxed 3 of the proposed structures.", "known_errors": ["Against 9 binding energies of H, O and small molecules on Ru, Rh and Ir, derived from measurements, the mean absolute error was 0.33 eV (29% of the mean size) in rev-vdW-DF2, 0.49 (43%) in r²SCAN+rVV10, 0.33 (29%) in optB88-vdW and 0.29 (25%) in RPBE. In rev-vdW-DF2, all of them were too strong. RPBE's error is mostly that of NH₃ and two alkanes, which it binds too weakly or not at all. In rev-vdW-DF2, 7 differences between them of over 0.2 eV (0.61 on average) were 25% off, and 100% had the right sign. So rev-vdW-DF2 missed our pass mark (0.2 eV and 25%, with differences under 50% off and 85% right in sign). Trends between faces are barely tested. No measured case had a halogen, a precursor or a large ligand, or was on Mo or a compound.", "A random 75 early fragments were searched again, about three times as hard and from another seed. In rev-vdW-DF2 that found a state over 0.1 eV lower (3% of a mean formation energy) in 6 of them, by at most 0.8 eV. The larger ones among them had had about 50 to 65 starts on PET-MAD, where later ones have 112."], "first_starts_that_became_something_else_on_PET-MAD": {"SiIN(CH3)2* + I*": 27, "SiN(CH3)2* + 2 I*": 4}, "formation_energy_eV": {"reaction": "2 CH4(g) + NH3(g) + SiH4(g) + 2 HI(g) → SiI2N(CH3)2* + 5.5 H2(g)", "rev-vdW-DF2": -1.94, "r²SCAN+rVV10": -1.84, "optB88-vdW": -1.98, "RPBE": 0.35, "range": "2.33 eV, 153% of their mean size (0.14 eV without RPBE)", "signs": "differ, but only by RPBE's"}, "in_rev-vdW-DF2": {"bonded": "N to 1 Si; Si to 1 Mo and 1 Si; I to 1 Si", "bonds_to_the_slab_Å": {"N5–Si(s)": [1.96], "Si10–Mo(s)": [2.48], "Si10–Si(s)": [2.63], "I11–Si(s)": [3.0]}, "own_bonds_Å": {"C1–N5": 1.48, "N5–C6": 1.49, "N5–Si10": 1.94, "Si10–I11": 2.65, "Si10–I12": 2.54}, "bader_charge_e": -0.48, "bader_charges_e": {"C1": 0.29, "N5": -1.5, "C6": 0.27, "Si10": 1.09, "I11": -0.37, "I12": -0.44}, "work_function_eV": {"clean": 4.58, "with_it": 4.05}, "d_band_centre_of_the_bonded_atoms_when_clean_eV": -0.28, "largest_move_of_a_slab_atom_Å": 0.33, "poses_and_their_eV_above_it_on_the_structures_mesh": [["N to 1 Si; Si to 1 Mo and 1 Si; I to 1 Si", 0.0], ["N to 1 Si; Si to 1 Mo and 2 Si", 0.0]], "structure_Å": "C1 0.00 0.00 2.77; H2 -0.26 -1.07 2.72; H3 0.22 0.28 3.81; H4 -0.85 0.59 2.41; N5 1.19 0.24 1.92; C6 2.32 -0.61 2.41; H7 2.01 -1.67 2.39; H8 2.57 -0.31 3.43; H9 3.20 -0.48 1.76; Si10 1.78 2.01 1.40; I11 3.89 2.60 2.89; I12 0.15 3.42 2.74; Si(s) 0.89 -0.03 0.00; Mo(s) 2.20 1.90 -1.03; Si(s) 4.31 3.26 -0.01"}, "run_times": ["a search for a fragment's poses with the learned potential PET-MAD (96 atoms): 599 s on 16 vCPUs (AMD EPYC).", "relaxations with a learned potential, and not DFT (96 atoms): 40 s on one shared H100.", "rev-vdW-DF2 relaxation of a slab, 4 runs (84 to 96 atoms): 23 to 153 s each on 16 vCPUs (AMD EPYC).", "rev-vdW-DF2 single point on a slab, with a search for lower electronic states, 4 runs (84 to 96 atoms): 16 to 357 s each on 16 vCPUs (AMD EPYC).", "r²SCAN+rVV10 single point on a slab, with a search for lower electronic states, 2 runs (84 to 96 atoms): 92 to 215 s each on 16 vCPUs (AMD EPYC).", "optB88-vdW single point on a slab, with a search for lower electronic states, 2 runs (84 to 96 atoms): 29 to 67 s each on 16 vCPUs (AMD EPYC).", "RPBE single point on a slab, with a search for lower electronic states, 2 runs (84 to 96 atoms): 41 to 55 s each on 16 vCPUs (AMD EPYC).", "rev-vdW-DF2 force constants of an adsorbate by finite differences in the DFT code, 2 runs (96 atoms): 586 to 707 s each on 16 vCPUs (AMD EPYC)."]}